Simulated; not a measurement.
{"material": "amorphous Sn₆₄W₂₀Al₁₆ oxide", "nominal_atomic_percent": {"Al": 5.13, "O": 67.95, "Sn": 20.51, "W": 6.41}, "how_its_cells_were_made": "The learned potential PET-MAD-S 1.6 cooled 6 melts of about 100 atoms (starting temperature 3300 to 3800 K) at 72 to 85 K/ps, with its pressure corrected to DFT's, to 45% of their starting temperature, and then to 300 K in a few ps. VASP, in r²SCAN+rVV10 without spin, then relaxed each glass's atoms and volume at 0 K. Springs kept the hot anions from pairing. So fast a quench leaves more disorder than a real glass has, and the composition may really crystallise or unmix.", "cells": 6, "density": {"method": "The volume that VASP's r²SCAN+rVV10 gave after the learned potential's quench.", "known_error": "It was 4% from the measured density (root mean square) in 45 oxide glasses and dense films.", "g_per_cm3": 6.13}, "thermal_conductivity": {"method": "Calculated by the harmonic theory of Allen and Feldman, in r²SCAN+rVV10 without spin, by our plane-wave PAW DFT code. That relaxed each cell's atoms again at its volume, to 0.003 eV/Å, and found its force constants by perturbation theory, at 500 eV and Γ. They were interpolated to 4×4×4 wavevectors, with the long-ranged forces of the Born charges. A mode's diffusivity sums its couplings to the others by the heat flux, and we gave that sum's delta function a Gaussian's standard deviation of 1.1 to 1.2 meV, which is four spacings of the lower half of the modes. The modes have Bose–Einstein statistics, and the structure is frozen at every temperature. Anharmonicity, the long free paths of sound waves, any electrons' heat and a film's interfaces are left out.", "known_error": "It usually reads low, and it failed its check on films. For about 55 bulk oxide glasses at room temperature, it gave a median 0.8 of the measured value, and 0.65 to 1.1 for eight in ten. About a quarter of those were measured as diffusivities, which we multiplied by our own heat capacities. For 19 oxide and nitride films the median was 0.8 too, but that range was 0.5 to 1.6, and it predicted the changes between one laboratory's films no better than assuming none. In–Zn and In–Ga–Zn oxides read 0.45 to 0.75, and no oxide of Hf or Zr could be checked. Other temperatures are nearly unchecked, and the cold values can be much lower still, as Si₃N₄'s was at 100 K.", "numerical_tests": "In tests on three to fourteen oxide cells each, other k-points, a higher cutoff or HSE06 moved the value at 300 K by under 2%. Twice the atoms moved Al₂O₃'s by 2%, and SiO₂'s by −1 ± 8%. VASP's force constants, with our own sum, agreed within 3% in two cells.", "at_300_k_w_per_m_k": 0.683, "its_standard_error_over_the_cells": 0.02, "by_cell_at_300_k_w_per_m_k": {"1": 0.606, "2": 0.672, "3": 0.669, "4": 0.659, "5": 0.759, "6": 0.734}, "thermal_diffusivity_at_300_k_mm2_per_s": 0.298, "by_temperature_w_per_m_k": {"100 K": 0.372, "150 K": 0.493, "200 K": 0.578, "250 K": 0.639, "300 K": 0.683, "400 K": 0.74, "500 K": 0.773, "600 K": 0.793}}, "minimum_thermal_conductivity": {"method": "Cahill and Pohl's formula, for comparison, with the speeds of sound from Voigt's averages of VASP's r²SCAN+rVV10 elastic constants. For those a learned potential proposed how the ions follow a strain.", "known_error": "For about 75 oxides and nitrides, the value at 300 K was a median 1.0 times the measured one, and 0.7 to 1.6 for eight in ten. Such cells' Young's moduli average about a fifth under the measured ones, so the speeds are probably a tenth low.", "longitudinal_and_transverse_speeds_km_per_s": [4.62, 2.58], "at_300_k_w_per_m_k": 0.89, "at_high_temperature_w_per_m_k": 0.98}, "thermodynamics": {"method": "Our harmonic sums over the same r²SCAN+rVV10 modes of our DFT code, at constant volume.", "known_error": "They weren't checked against measurements. They leave out anharmonicity, expansion, the glass transition and the configurational entropy.", "heat_capacity_j_per_g_k": {"100 K": 0.156, "150 K": 0.232, "200 K": 0.293, "250 K": 0.339, "300 K": 0.375, "400 K": 0.422, "500 K": 0.45, "600 K": 0.467}, "vibrational_entropy_at_300_k_j_per_k_and_mole_of_atoms": 19.2, "zero_point_energy_mev_per_atom": 73.6}, "vibrations": {"method": "Our sums over the same harmonic r²SCAN+rVV10 modes and Allen–Feldman diffusivities of our DFT code, with the cells pooled. A participation ratio is 1 where all atoms share a mode's energy equally.", "known_error": "They weren't checked against measurements. In four cells of various glasses, VASP's wavenumbers agreed within about 5 cm⁻¹ (root mean square). So small a cell describes the lowest band poorly, and overstates a localised mode's participation ratio.", "columns": ["per cent of the modes", "their mean diffusivity in mm²/s", "per cent of the conductivity at 300 K", "their mean participation ratio at Γ", "per cent of the infrared intensity at Γ, by the Born charges of every cell"], "by_wavenumber_per_cm": {"0 to 100": [9.3, 0.554, 23.6, 0.24, 0.8], "100 to 200": [17.6, 0.376, 29.2, 0.33, 4.6], "200 to 300": [16.2, 0.272, 18.2, 0.38, 10.2], "300 to 400": [13.1, 0.218, 10.5, 0.33, 12.0], "400 to 500": [11.8, 0.188, 7.1, 0.25, 13.6], "500 to 600": [9.7, 0.191, 5.0, 0.21, 17.5], "600 to 700": [7.2, 0.175, 2.8, 0.16, 12.8], "700 to 800": [7.0, 0.183, 2.2, 0.14, 13.6], "800 to 900": [4.7, 0.191, 1.2, 0.11, 10.4], "900 to 1000": [2.7, 0.097, 0.3, 0.06, 4.1], "1000 to 1100": [0.6, 0.006, 0.0, 0.02, 0.4]}}, "dielectric_response": {"method": "Perturbation theory in r²SCAN+rVV10 by our DFT code, on a shifted 2×2×2 mesh, with the ions' part from the harmonic modes at Γ. One soft mode can dominate that part in a cell, so these are medians over every cell.", "known_error": "These weren't themselves checked against measurements. In 356 oxide cells both constants were a median 2% above those of a method in VASP, whose static constant erred by about 25% against measured oxides. That one was 1.6 to 1.8 times too high for five of nine films with much La or Zr, and only 0.4 to 0.6 of the four highest measured constants, those of Nb₂O₅, SrTa₂O₆, LaLuO₃ and a bismuth borate.", "electronic_dielectric_constant": 3.94, "static_dielectric_constant": 12.6, "mean_born_charges_e": {"Al": 3.17, "O": -1.99, "Sn": 4.21, "W": 5.31}}, "run_times": ["r²SCAN+rVV10 relaxation, perturbation theory with a field and Allen–Feldman sums in our DFT code, 6 runs (98 to 102 atoms): 522 to 682 s each on 16 vCPUs (AMD EPYC)."]}